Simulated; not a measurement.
{"formula": "ZnMnWO6", "space_group": "P4_2nm", "property": "effective masses", "method": {"name": "r²SCAN+U without spin–orbit coupling or phonons, as the bare bands' conductivity masses, averaged over each edge's carriers at 300 K", "program": "The DFT code and BoltzTraP2 26.3.1", "known_error": "We have no test on magnets, whose masses depend strongly on the functional and the U."}, "notes": ["A carrier's mass is the harmonic mean over directions.", "The distance to the next band is the least at one k-point, among the states within 0.1 eV of the edge.", "The moments are held in their order, which a real crystal may have lost at 300 K. Another order, even of nearly the same energy, can halve or double a heavy mass.", "These masses can depend strongly on the U, and with the same U two codes differed by a quarter in one of our tests. Real carriers in such a crystal may hop as small polarons, which are left out.", "The remaining notes are on the crystal's structure and ground state.", "In our tests on oxides, the gap in r²SCAN with a U missed measured ones by 0.5 eV on average, and was about as often too wide as too narrow.", "r²SCAN+U can choose the wrong magnetic order, or give one to a crystal that really has none."], "values": {"electron_mass_mₑ": 1.6, "electron_masses_by_direction_mₑ": {"in the ab plane": 1.4, "along c": 2.4}, "electron_density_of_states_mass_mₑ": 1.5, "effective_density_of_conduction_states_at_300_K_per_cm3": 4.7e+19, "distance_to_the_next_conduction_band_of_its_spin_eV": 0.23, "hole_mass_mₑ": 2.0, "hole_masses_by_direction_mₑ": {"in the ab plane": 1.9, "along c": 2.4}, "hole_density_of_states_mass_mₑ": 1.9, "effective_density_of_valence_states_at_300_K_per_cm3": 6.7e+19, "distance_to_the_next_valence_band_of_its_spin_eV": 0.15}, "structure": {"cell": {"a": 4.592, "c": 8.86}, "sites": [["Zn", "2a", 0, 0, 0], ["Mn", "2a", 0, 0, 0.3295], ["W", "2a", 0, 0, 0.6675], ["O", "4c", 0.1846, 0.1846, 0.4955], ["O", "4c", 0.2036, 0.2036, 0.1749], ["O", "4c", 0.2096, 0.2096, 0.8156]], "relaxed_in": "r²SCAN+U (U = 1.7 eV on Mn and 3 eV on W)", "starting_structure": "a calculated one from the Alexandria database"}, "ground_state": {"method": "r²SCAN+U", "program": "dft", "energy_above_hull_meV_per_atom": 59, "magnetic_order": "antiferromagnetic"}, "notes_on_the_results": {"notes": ["The magnetic cell is twice as large as the crystal's primitive cell. That folds the bands, so the next band can be the same one, brought from another wavevector."]}, "run_times": {"this_property": ["r²SCAN+U single point with band energies, 7 runs (36 atoms, 128 k-points, spin-polarised): from 33 s (bands at 20 k-points) to 2.6 min (bands at 160 k-points) on 16 vCPUs (AMD EPYC), summing to 13 min.", "BoltzTraP2, band interpolation and Boltzmann transport (36 atoms, 16 bands, 142 irreducible k-points): 7 s on 4 vCPUs (AMD EPYC).", "Together these used 3.4 vCPU-hours."]}}